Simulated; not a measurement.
{"formula": "Mg3CuAu2", "space_group": "Cmmm", "property": "relaxed structure and formation energy", "method": {"name": "r²SCAN", "program": "dft", "known_error": "On alloys and other crystals with few anions or none in our tests, it missed measured formation enthalpies by 0.05 eV per atom and volumes by 1.5% on average. Its competing phases and elements may have used any of our builds. Put on one zero, their energies agreed within 0.13 meV per atom in nine of ten, but about one magnetic run in fifty ended in another state."}, "notes": ["A learned potential took the relaxation's first steps, and DFT finished it. No distortion of lower symmetry was looked for, except any that an order of spins or orbitals brings, so the crystal may be unstable against one.", "The values with spin–orbit coupling rest on a further run, with no atom moved. All the others leave it out.", "The hull is built from a list of measured and predicted phases of these elements, in the same method. Most of those were relaxed by a learned potential and then loosely by DFT, which in a few left the potential's cell as it was.", "In our tests the cohesive energies of 22 transition metals missed by 0.4 eV per atom on average, and a compound carries its elements' errors in proportion.", "The states at the Fermi level are averaged over about 0.1 eV.", "A label such as Mg1 counts that element's sites, in the structure's order.", "The formation energy is relative to hcp Mg, fcc Cu and fcc Au.", "Our list of phases has no other structure of this formula, so none was compared."], "structure": {"cell": {"a": 4.517, "b": 13.569, "c": 3.283}, "sites": [["Mg", "2a", 0, 0, 0], ["Mg", "4i", 0, 0.3358, 0], ["Cu", "2c", 0.5, 0, 0.5], ["Au", "4j", 0, 0.1637, 0.5]], "relaxed_in": "r²SCAN", "before_relaxation": {"source": "a calculated one from the Alexandria database", "space_group": "Cmmm", "cell": {"a": 4.556, "b": 13.647, "c": 3.346}, "sites": [["Mg", "2a", 0, 0, 0], ["Mg", "4i", 0, 0.3354, 0], ["Cu", "2c", 0.5, 0, 0.5], ["Au", "4j", 0, 0.163, 0.5]]}}, "values": {"formation_energy_eV_per_atom": -0.425, "energy_above_hull_meV_per_atom": 41, "cohesive_energy_eV_per_atom": 3.07, "band_gap_eV": 0.0, "states_at_fermi_level_per_eV_per_atom": 0.28, "unenhanced_sommerfeld_coefficient_mJ_per_K2_per_mol_of_atoms": 0.66, "density_g_per_cm3": 8.75, "volume_Å3_per_atom": 16.77, "magnetic_order": "none", "formation_energy_with_spin_orbit_eV_per_atom": -0.434, "band_gap_with_spin_orbit_eV": 0.0, "states_at_fermi_level_with_spin_orbit_per_eV_per_atom": 0.29, "dimensions_of_bonding": 3, "is_polar": false, "nearest_neighbours_Å": {"Mg–Au": 2.76, "Mg–Cu": 2.77}, "neighbours": {"Mg1": "4 Au at 2.76 Å, 4 Cu at 2.79 Å and 4 Mg at 3.17 Å", "Mg2": "2 Cu at 2.77 Å, 6 Au (4 at 2.79 and 2 at 2.85 Å) and 6 Mg (2 at 3.17, 2 at 3.24 and 2 at 3.28 Å)", "Cu": "8 Mg (4 at 2.77 and 4 at 2.79 Å) and 4 Au at 3.17 Å", "Au": "8 Mg (2 at 2.76, 4 at 2.79 and 2 at 2.85 Å), 2 Cu at 3.17 Å and 4 Au (2 at 3.25 and 2 at 3.28 Å)"}, "shortest_distances_of_other_pairs_Å": {"Cu–Cu": 3.28}, "lowest_mixture_of_other_formulas": [{"formula": "MgAu", "space_group": "Pm-3m", "share_of_atoms": 0.417, "formation_energy_eV_per_atom": -0.61, "structure_is_from": "the Materials Project"}, {"formula": "Mg5Au3", "space_group": "I4/mcm", "share_of_atoms": 0.333, "formation_energy_eV_per_atom": -0.542, "structure_is_from": "Alexandria"}, {"formula": "MgCu2", "space_group": "Fd-3m", "share_of_atoms": 0.25, "formation_energy_eV_per_atom": -0.126, "structure_is_from": "the Materials Project"}], "energy_above_that_mixture_meV_per_atom": 41}, "notes_on_the_results": {"notes": ["No lower state came from starting with parallel spins."]}, "run_times": {"relaxation_and_ground_state": ["The learned potential PET-MAD, first guess at the structure, which DFT may not use (6 atoms): 7 s on 4 vCPUs (AMD EPYC).", "r²SCAN single point, 5 runs (6 atoms): from 7 s (320 k-points, light settings) to 14 s (864 k-points) on 4 vCPUs (AMD EPYC), summing to 53 s.", "r²SCAN relaxation (6 atoms, 384 k-points, 6 steps): 17 s on 4 vCPUs (AMD EPYC).", "r²SCAN single point with band energies (6 atoms, 432 k-points, bands at 358 k-points): 8 s on 16 vCPUs (AMD EPYC).", "r²SCAN single point with density of states (6 atoms, 243 k-points, 1,944-point k-mesh for the density of states): 13 s on 4 vCPUs (AMD EPYC).", "r²SCAN+SOC single point with density of states (6 atoms, 243 k-points, 1,944-point k-mesh for the density of states): 20 s on 16 vCPUs (AMD EPYC).", "Together these used 13 vCPU-minutes."]}}